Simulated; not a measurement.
{"formula": "Ba3Ag4In2", "space_group": "C2/m", "property": "electric field gradients and quadrupole couplings", "method": {"name": "r²SCAN", "program": "dft", "known_error": "In our tests on 74 crystals, 83 quadrupole couplings of various elements lay typically 10% from the measured ones, and within 25% four times in five, though small ones can be far off."}, "notes": ["The gradients are for atoms at rest. Vzz is the tensor's principal value of largest size. A coupling is the size of eQVzz/h, for the isotope's tabulated quadrupole moment Q (Stone, IAEA, INDC(NDS)-0833, 2021). A site's number counts its element's sites in the structure's order.", "Spin–orbit coupling is left out, which can move the gradients at and beside In. In our tests it moved some heavy elements' by next to nothing, and Bi's in Bi₂Se₃ by over half."], "caution": "Some of these results are doubtful; see the notes after them.", "structure": {"cell": {"a": 12.336, "b": 4.998, "c": 9.659, "beta": 111.46}, "sites": [["Ba", "2a", 0, 0, 0], ["Ba", "4i", 0.3661, 0, 0.3113], ["Ag", "4i", 0.1097, 0, 0.42], ["Ag", "4i", 0.2726, 0, 0.935], ["In", "4i", 0.3381, 0, 0.6739]], "relaxed_in": "r²SCAN", "starting_structure": "a calculated one from the Alexandria database"}, "values": {"sites": {"Ba1": {"Vzz_1e21_V_per_m2": -3.61, "asymmetry": 0.79, "isotope": "137Ba", "quadrupole_coupling_size_MHz": 20.6, "highest_NQR_line_MHz": 11.3}, "Ba2": {"Vzz_1e21_V_per_m2": 4.6, "asymmetry": 0.1, "isotope": "137Ba", "quadrupole_coupling_size_MHz": 26.3, "highest_NQR_line_MHz": 13.2}, "Ag1": {"Vzz_1e21_V_per_m2": -8.02, "asymmetry": 0.68}, "Ag2": {"Vzz_1e21_V_per_m2": 11.8, "asymmetry": 0.36}, "In": {"Vzz_1e21_V_per_m2": 8.88, "asymmetry": 0.4, "Vzz_axis": "at 84° to its shortest bond (to Ag)", "isotope": "115In", "quadrupole_coupling_size_MHz": 166, "highest_NQR_line_MHz": 27.3}}}, "ground_state": {"method": "r²SCAN", "program": "dft", "energy_above_hull_meV_per_atom": 69, "magnetic_order": "none"}, "notes_on_the_results": {"notes": ["By Löwdin's projections, In's p orbital along the axis of Vzz holds 0.73 electrons, and the two across it 0.84 each on average. These counts move charge from anions to cations, so they compare only between sites with like neighbours, and to about 0.03 electron. In our tests an imbalance of under 0.2 electron followed the gradient poorly.", "At Ba1, Ba2, Ag1 and Ag2, a coarser mesh of k-points may change the gradient by up to a quarter, or by 0.04 × 10²¹ V/m² where it is small."]}, "run_times": {"this_property": ["r²SCAN single point with electric field gradients, 2 runs (9 atoms): 25 s (768 k-points) and 46 s (1,600 k-points) on 16 vCPUs (AMD EPYC).", "r²SCAN single point (9 atoms, 375 k-points): 21 s on 16 vCPUs (AMD EPYC).", "Together these used 25 vCPU-minutes."]}}